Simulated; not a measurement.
{"film": "amorphous In–Zn oxide (In:Zn = 1:5)", "defect": "one H in an oxygen vacancy", "method": "Plane-wave PAW DFT in VASP 6.6.1, with the potentials In_d, Ga_d_GW, Zn, O and H, at 450 eV, in a periodic amorphous cell of about 72 metal atoms, made self-consistent at the one k-point (¼, ¼, ¼). Each run begins with a rough one in PBEsol, which in a charged cell gives a BRMIX warning, as it starts from neutral atoms. Every run is a single point at a structure that r²SCAN relaxed in our DFT code, in a cell that a learned potential had quenched. A defect's structure is a minimum from a search about one site. It needn't be the lowest there, nor its charge the stable one. The cell has one defect for about 100 O, and a uniform background cancels any charge. Its O are matched to the perfect film's by the least movement, which also names any vacant site, and a distance from the defect is from the nearest of that site and its H. r²SCAN and LAK are meta-GGAs, and HSE06 is a screened hybrid. A shift is a core electron's binding energy, as XPS sees it, less its element's mean in the perfect cell. An initial-state shift has no hole, and is that of the depth of r²SCAN's 1s level, for the metals too. A shift with the hole comes from the cost in total energy of taking an electron from one atom's O 1s, In 3d, Ga 2p or Zn 2p shell and out of the cell, while the valence electrons relax, without spin, and the atoms and the other core electrons are held. That cost less the 1s level's depth is set against its mean over eight O, or two atoms of that metal, drawn at random from the perfect cell, and the difference is added to the initial-state shift. A defect's cell is aligned with the perfect one on the levels of the half of the atoms that lie furthest from the defect. The atoms described are any hydroxyl's O, the nearest metal to any H on metal and, where electrons are trapped, the nearby metal or pair of metals whose spheres gain most s electrons in r²SCAN. Beside an H, those must also match the metals that hold the electrons in our DFT code. If that leaves no O or no metal, the most changed one is added, which is that within 4 Å whose 1s level the defect moves most, up or down. In, Ga and Zn count as bonded to O within 2.65, 2.35 and 2.5 Å, and to H within 2.45, 2.2 and 2.25, and H to O within 1.3. Sites with no such form, which can be most of them, give no value. Two sites that lead to one form count once, and a quantity is over those that have it in all its methods.", "film's_making": "The film is modelled by 6 cubic, periodic and stoichiometric cells of 150 atoms, with no surface and no hydrogen of their own. A learned potential cooled each from a melt, at 30 K/ps from 1,900 to 700 K, at no pressure. Most compositions were cooled more slowly, but those like this one then tend to crystallise. 2 more of this film's cells were dropped for beginning to crystallise. r²SCAN relaxed the cells to zero pressure, though a cube keeps a shear stress of about 1 GPa, and aged them: it put a vacancy (neutral, and +2) or a proton at each O, or a hydride beside each metal atom, relaxed, undid that and relaxed again, and kept any form that was over 0.04 eV lower with no O–O or metal–metal bond. A wider search can still find lower ones. A sputtered or ALD film isn't made so, and its structure may differ.", "known_errors": "An initial-state shift can have the wrong sign beside a defect: in our first 450 or so defects, r²SCAN's hole added 0.4 to 1.0 eV at a hydroxyl, and took 0.3 to 1.0 eV from a metal with trapped electrons, 0.2 ± 0.1 from a hydride's metal and 0.1 ± 0.2 from an O beside a vacancy. Beside a charged defect that was alone, with no free carriers, the shifts would be roughly 0.2 eV higher for each positive charge and lower for each negative one, which can be 100% of them, and that isn't added. The few drawn atoms leave the zero of the shifts with a hole unsure by about 0.04 eV, or 8% of a shift of 0.5 eV. In five defects' cells, a cutoff of 600 eV or four k-points moved r²SCAN's shifts by at most 0.01 eV, or 2% of their mean size. Between gases, such shifts were within about 5% of those of PySCF with all electrons, though each metal had only two or three gases. No larger cell was tried, and no second code has repeated a film.", "lab_check": "Against hydroxyls' measured O 1s shifts in eight crystalline hydroxides and oxyhydroxides, r²SCAN's were 14% (0.16 eV) off on average, mostly too small, which passes our bar of 25%. LAK's and HSE06's were 12% off. In amorphous InGaZnO₄, ZnGa₂O₄ and ZnAl₂O₄, seven separations of O 1s from a metal's line, less the same in that metal's own oxide, were 92% (0.23 eV) off in r²SCAN, which misses that bar, though the sources themselves scatter by 0.1 to 0.3 eV. The shifts of metal–metal bonds in GaSe and InSe had the right sign and were 33% too small, but are too few for a test. No shift at a vacancy or a hydride was checked.", "summary_of": "XPS shifts", "density_g/cm³": 5.92, "cells": 6, "the In 3d shift of a metal with a share of the trapped electrons at charge −1 (with two electrons trapped on metals), with the hole, in eV": {"values": 10, "how_many_of_those_are_of_a_form_that": {"is shallow in r²SCAN, and may ionise in a larger cell": 9, "is of a sort that in HSE06 is almost never as stable as charge +1, except in Ga-rich films with no In": 10, "leaves a lasting rearrangement of the film": 2, "lies over another that a wider search found at its site": 2}, "mean": {"r²SCAN": -0.52, "LAK": -0.55, "HSE06": -0.59}, "standard_deviation": {"r²SCAN": 0.13, "LAK": 0.13, "HSE06": 0.16}, "least": {"r²SCAN": -0.77, "LAK": -0.78}, "most": {"r²SCAN": -0.29, "LAK": -0.32, "HSE06": -0.26}}, "the O 1s shift of the most changed O within 4 Å at charge +1, with the hole, in eV": {"values": 19, "how_many_of_those_are_of_a_form_that": {"leaves a lasting rearrangement of the film": 2, "lies over another that a wider search found at its site": 2}, "mean": {"r²SCAN": 0.08, "LAK": 0.09, "HSE06": 0.1}, "standard_deviation": {"r²SCAN": 0.37, "LAK": 0.37}, "least": {"HSE06": -0.88}, "most": {"r²SCAN": 0.62, "LAK": 0.63, "HSE06": 0.68}, "mean_by_the_atom's_neighbours,_or_for_a_hydroxyl's_H_by_its_O's": {"In2Zn2 (4 values)": {"r²SCAN": 0.07, "LAK": 0.08, "HSE06": 0.09}, "InZn3 (5 values)": {"r²SCAN": 0.08, "LAK": 0.1, "HSE06": 0.11}, "Zn4 (5 values)": {"r²SCAN": 0.3, "LAK": 0.31, "HSE06": 0.32}}}, "the O 1s shift of the most changed O within 4 Å at charge −1 (with two electrons trapped on metals), with the hole, in eV": {"values": 19, "how_many_of_those_are_of_a_form_that": {"is shallow in r²SCAN, and may ionise in a larger cell": 16, "is of a sort that in HSE06 is almost never as stable as charge +1, except in Ga-rich films with no In": 19, "lies over another that a wider search found at its site": 7, "leaves a lasting rearrangement of the film": 2}, "standard_deviation": {"r²SCAN": 0.3, "LAK": 0.3, "HSE06": 0.31}, "least": {"HSE06": -0.83}, "most": {"r²SCAN": 0.2, "LAK": 0.2, "HSE06": 0.22}, "mean_by_the_atom's_neighbours,_or_for_a_hydroxyl's_H_by_its_O's": {"In2Zn2 (4 values)": {"r²SCAN": -0.53, "LAK": -0.55, "HSE06": -0.56}, "InZn3 (7 values)": {"r²SCAN": -0.33, "LAK": -0.35, "HSE06": -0.37}, "Zn4 (6 values)": {"r²SCAN": -0.29, "LAK": -0.32, "HSE06": -0.32}}}, "the Zn 2p shift of a metal with a share of the trapped electrons at charge −1 (with two electrons trapped on metals), with the hole, in eV": {"values": 22, "how_many_of_those_are_of_a_form_that": {"is shallow in r²SCAN, and may ionise in a larger cell": 17, "is of a sort that in HSE06 is almost never as stable as charge +1, except in Ga-rich films with no In": 22, "lies over another that a wider search found at its site": 10, "leaves a lasting rearrangement of the film": 1}, "mean": {"r²SCAN": 0.15, "LAK": 0.1, "HSE06": 0.1}, "standard_deviation": {"r²SCAN": 0.34, "LAK": 0.35, "HSE06": 0.38}, "least": {"LAK": -0.48, "HSE06": -0.54}, "most": {"r²SCAN": 0.74, "LAK": 0.71, "HSE06": 0.75}, "mean_by_the_atom's_neighbours,_or_for_a_hydroxyl's_H_by_its_O's": {"2 O (4 values)": {"r²SCAN": 0.35, "LAK": 0.31, "HSE06": 0.31}, "2 O and 1 H (4 values)": {"r²SCAN": 0.54, "LAK": 0.5, "HSE06": 0.52}, "3 O (13 values)": {"r²SCAN": 0.0, "LAK": -0.06, "HSE06": -0.06}}}, "the Zn 2p shift of the nearest metal to an H on metal at charge +1, with the hole, in eV": {"values": 18, "how_many_of_those_are_of_a_form_that": {"leaves a lasting rearrangement of the film": 2, "lies over another that a wider search found at its site": 2}, "mean": {"r²SCAN": 0.3, "LAK": 0.28, "HSE06": 0.31}, "standard_deviation": {"r²SCAN": 0.18, "LAK": 0.19, "HSE06": 0.2}, "least": {"r²SCAN": -0.05, "LAK": -0.08, "HSE06": -0.08}}, "the Zn 2p shift of the nearest metal to an H on metal at charge −1 (with two electrons trapped on metals), with the hole, in eV": {"values": 16, "how_many_of_those_are_of_a_form_that": {"is shallow in r²SCAN, and may ionise in a larger cell": 14, "is of a sort that in HSE06 is almost never as stable as charge +1, except in Ga-rich films with no In": 16, "lies over another that a wider search found at its site": 5, "leaves a lasting rearrangement of the film": 2}, "mean": {"r²SCAN": 0.19, "LAK": 0.17, "HSE06": 0.18}, "standard_deviation": {"r²SCAN": 0.27, "LAK": 0.28, "HSE06": 0.29}, "least": {"r²SCAN": -0.29, "LAK": -0.28, "HSE06": -0.33}, "most": {"r²SCAN": 0.65, "HSE06": 0.64}}, "the change from the perfect film in the mean initial-state shift of the O within 4 Å of the defect at charge +1, in eV": {"values": 19, "how_many_of_those_are_of_a_form_that": {"leaves a lasting rearrangement of the film": 2, "lies over another that a wider search found at its site": 2}, "mean": {"r²SCAN": 0.09}, "standard_deviation": {"r²SCAN": 0.13}, "least": {"r²SCAN": -0.21}, "most": {"r²SCAN": 0.24}}, "the change from the perfect film in the mean initial-state shift of the O within 4 Å of the defect at charge −1 (with two electrons trapped on metals), in eV": {"values": 19, "how_many_of_those_are_of_a_form_that": {"is shallow in r²SCAN, and may ionise in a larger cell": 16, "is of a sort that in HSE06 is almost never as stable as charge +1, except in Ga-rich films with no In": 19, "lies over another that a wider search found at its site": 7, "leaves a lasting rearrangement of the film": 2}, "mean": {"r²SCAN": -0.06}, "standard_deviation": {"r²SCAN": 0.07}, "least": {"r²SCAN": -0.18}, "most": {"r²SCAN": 0.07}}, "the change from the perfect film in the number of the cell's O with an initial-state shift of over +0.8 eV at charge +1": {"values": 19, "how_many_of_those_are_of_a_form_that": {"leaves a lasting rearrangement of the film": 2, "lies over another that a wider search found at its site": 2}, "mean": {"r²SCAN": 0.32}, "standard_deviation": {"r²SCAN": 0.48}, "least": {"r²SCAN": 0.0}, "most": {"r²SCAN": 1.0}}, "the change from the perfect film in the number of the cell's O with an initial-state shift of over +0.8 eV at charge −1 (with two electrons trapped on metals)": {"values": 19, "how_many_of_those_are_of_a_form_that": {"is shallow in r²SCAN, and may ionise in a larger cell": 16, "is of a sort that in HSE06 is almost never as stable as charge +1, except in Ga-rich films with no In": 19, "lies over another that a wider search found at its site": 7, "leaves a lasting rearrangement of the film": 2}, "mean": {"r²SCAN": 0.05}, "standard_deviation": {"r²SCAN": 0.4}, "least": {"r²SCAN": -1.0}, "most": {"r²SCAN": 1.0}}}